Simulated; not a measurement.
{"formula": "Ba3YMo2O9", "space_group": "Cm", "property": "magnetic ordering temperature, exchange couplings and magnons", "method": {"name": "r²SCAN+U (U = 2.7 eV on Mo) fit to collinear orders' energies, with a classical Monte Carlo", "program": "The DFT code and UppASD 6.0.2", "known_error": "On oxides and fluorides with a U it was mostly too low, and came within a quarter of the measured ordering temperature for 7 of 9 in our first test but only 1 of 11 in a second, where it gave 0.1 to 2 times the measured one, and it was far too high for a ferromagnetic iodide."}, "notes": ["These values belong to the calculated collinear order, which may well not be the real one, and another order would have others.", "The couplings are from the energies of collinear orders, with the relaxed crystal held. 19 runs were made, in cells of up to 60 atoms. The k-meshes have 12 to 24 points.", "The model leaves out anisotropy, which can hold a collinear order against a small gain.", "The Curie–Weiss temperature is much rougher than an ordering temperature, and can have the wrong sign where couplings compete.", "A coupling's neighbours are the number of such pairs that an atom of its first site has, on average.", "With a U the couplings and magnons may still be too strong. Classical spins order too low, which can hide that in the temperature.", "An element's sites are numbered as they come in the structure.", "The remaining notes are on the crystal's structure and ground state.", "The gap in r²SCAN+U may be too narrow, but a U on Mo or W can also open a gap in a crystal that is really a metal.", "r²SCAN+U can choose the wrong magnetic order, or give one to a crystal that really has none.", "With a U, an order of the d orbitals can distort a crystal far more than it really does."], "caution": "Some of these results are doubtful; see the notes after them.", "structure": {"cell": {"a": 10.206, "b": 5.887, "c": 7.222, "beta": 90.05}, "sites": [["Ba", "2a", 0, 0, 0], ["Ba", "2a", 0.3293, 0, 0.3373], ["Ba", "2a", 0.664, 0, 0.6736], ["Y", "2a", 0.9982, 0, 0.5045], ["Mo", "2a", 0.3306, 0, 0.8421], ["Mo", "2a", 0.664, 0, 0.164], ["O", "2a", 0.169, 0, 0.6811], ["O", "2a", 0.5115, 0, 0.0056], ["O", "2a", 0.8158, 0, 0.3196], ["O", "4b", 0.0826, 0.2643, 0.3204], ["O", "4b", 0.2501, 0.2487, 0.0067], ["O", "4b", 0.4074, 0.2371, 0.6832]], "relaxed_in": "r²SCAN+U (U = 2.7 eV on Mo)", "starting_structure": "a calculated one from the Alexandria database"}, "values": {"neel_temperature_K": null, "mean_field_temperature_K": null, "curie_weiss_temperature_K": 11, "model_keeps_the_order": false, "magnon_bandwidth_meV": null, "mean_spins_with_what_they_induce_μB": {"Mo1": 2.0, "Mo2": 1.0}, "chief_couplings": [{"pair": "Mo1–Mo2", "distance_Å": 4.12, "neighbours": 2, "spins": "parallel", "J_meV": 16.2}, {"pair": "Mo1–Mo2", "distance_Å": 4.12, "neighbours": 1, "spins": "opposed", "J_meV": 14.1}, {"pair": "Mo1–Mo2", "distance_Å": 5.96, "neighbours": 1, "spins": "opposed", "J_meV": 1.4}, {"pair": "Mo1–Mo2", "distance_Å": 5.96, "neighbours": 2, "spins": "parallel", "J_meV": 1.1}, {"pair": "Mo2–Mo2", "distance_Å": 5.89, "neighbours": 2, "spins": "parallel", "J_meV": -11.1}, {"pair": "Mo1–Mo1", "distance_Å": 5.89, "neighbours": 4, "spins": "opposed", "J_meV": -10.3}]}, "ground_state": {"method": "r²SCAN+U", "program": "dft", "energy_above_hull_meV_per_atom": 0, "magnetic_order": "antiferromagnetic"}, "notes_on_the_results": {"notes": ["They are fitted to E = −Σ J e·e over pairs of unit vectors, so a positive J favours parallel spins. There are 12 couplings, out to 7.2 Å, which take in those of longer bonds. Of the couplings, 6 are too small to tell from none, and taken as none. The fit misses the energies by 0.88 meV per spin, where those energies span 58 meV per spin. With only 7 of the couplings it misses by 1.2, so the others may be standing in for something else, and the results are rough.", "All of one atom's couplings add up to: Mo1 +60.5, Mo2 −2.94 meV. In such a sum each counts as positive where it favours this order. In the model, parallel spins lie 5.1 meV per spin above this order, with the structure held.", "Cooled in UppASD, the model ends in a spiral or canted state, 5.0 meV per spin below this order. That gain is 25.9% of the cooled state's energy. In that state the Mo1–Mo2 pairs at 4.12 Å that are parallel in this order have a mean cosine of +0.38, and the Mo2–Mo2 pairs at 5.89 Å that are parallel in this order have a mean cosine of −0.70.", "In a classical Monte Carlo (UppASD) the cooled state orders at 68 K, against 181 K in mean field. Since that state isn't the collinear order that was calculated, neither of its temperatures is given as a value.", "With the same couplings, quantum spins that all had one S would have mean-field and Curie–Weiss temperatures (S + 1)/S times as large as these classical ones. But the model's moments differ in size, and if the real spins do too, no such factor holds.", "The remaining notes are on the crystal's structure and ground state.", "The crystal's relaxation began in space group P-3m1 with 15 atoms in the primitive cell, and didn't keep that symmetry."]}, "run_times": {"this_property": ["r²SCAN+U single point, 19 runs (spin-polarised): from 13 s (30 atoms, 24 k-points) to 1.7 min (60 atoms, 18 k-points) on 16 vCPUs, summing to 15 min.", "UppASD, classical Heisenberg Monte Carlo temperature scan with the model's ground state (4 spins and 18 couplings per cell, supercells of some thousands of spins): 22 s on 16 vCPUs (Intel Xeon).", "Together these used 4.1 vCPU-hours."]}}